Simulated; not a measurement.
{"property": "hyperfine couplings of a paramagnetic defect, as ESR and ENDOR would see them", "host": "4H-SiC", "formula": "SiC", "defect": "C on a site of Si next to vanadium (V, which isn't a vacancy) on a site of Si", "symbol": "C_Si–V_Si", "charge": -1, "spin_S": "1", "lies_on": "the quasi-cubic site of Si and the quasi-cubic site of Si", "method": "Every coupling is calculated by DFT, and not measured, in the plane-wave PAW program VASP 6.6.1 (a patched build), with the tensors as in Szász, Hornos, Marsman and Gali (Phys. Rev. B 88, 075202). Each is under its method's name: the screened hybrid HSE06; DD-PBE0, an unscreened hybrid with a share of 1/ε∞ = 0.151 of exact exchange (with ε∞ from r²SCAN in our DFT code); the meta-GGA r²SCAN; or the GGA PBEsol. With less exact exchange a trapped carrier tends to spread further. The cell has 160 sites, on r²SCAN's lattice from our DFT code, with the Γ point alone, a cutoff of 400 eV and the PAW files C, Si_GW and V_pv. The starting structure and the spin came from an earlier search over sites, shapes and spins, in r²SCAN and HSE06 in our DFT code. HSE06 relaxed it at that spin, aiming at forces under 0.05 eV/Å. Each method was then made self-consistent at that one structure and spin, from HSE06's orbitals. To show the one k-point's error, which is probably smaller in the hybrids, PBEsol was also run on a 2×2×2 Monkhorst–Pack mesh. The contact term includes VASP's perturbative term for the core's polarisation at C and V, which VASP finds with a GGA's potential in every method. It leaves out the frozen core's polarisation at Si. No zero-field splitting is given, since this method can't give one for spins on heavier atoms or on separate anions. The calculation is scalar-relativistic, with no spin–orbit coupling, and so has no g shift and no orbital term. It has no vibrations either. Nuclear spins, moments and abundances are from EasySpin's table, after Stone (IAEA INDC(NDS)-0658 and 0650). For V the quadrupole moment is from Stone's later table (INDC(NDS)-0833).", "lab_check": "For transition-metal guests' own nuclei, the method missed its check against 28 measured couplings: HSE06's median error in a coupling's size was 39%, with 8 within 30%. DD-PBE0's was 39%, r²SCAN's 51% and PBEsol's 48%. Even the 16 d³ and d⁵ ions of V to Fe, which have little orbital moment, were all too small in size in HSE06, by 30 to 57%. The 5 d⁷ and d⁸ ions of Co, Ni and Cu, whose orbital term is left out, were all too large, by 15 to 216%. For nuclei other than transition-metal guests' own, the method passed its check against 73 measured couplings of 45 centres: HSE06's median error in a coupling's size was 7%, with 65 within 30%. DD-PBE0's was 7%, r²SCAN's 10% and PBEsol's 19%. HSE06's median error in 16 measured quadrupole couplings' sizes was 8%, and 58 of 71 centres had the point group of their source's model. Signs weren't checked, and many of the measured values were read from abstracts or from others' tables. Another 8 measured centres have no finished calculation.", "known_error": "In tests in HSE06 on a few centres, the largest coupling of the atom with the most spin changed by up to 7% in a cell twice as large (5 centres, in SiC, AlN, Si₃N₄ and HfO₂), by up to 3% with a higher cutoff and finer grids (9 centres), and by under 1% when relaxed further (10). In the first two of those tests, weaker couplings changed by up to 11% and 6%. All of those were at the Γ point. For five more centres in smaller cells of InGaZnO₄, In₂O₃ and ZnO, three of them at a mean-value point, the higher cutoff and finer grids changed none by over 4%. In narrower gaps the spin reaches further, and the errors are larger: for Se⁺ in Si, in PBEsol, 512 sites on a mesh changed the nearest Si's coupling by about 20%, and a weaker one by over a factor of two. Each PAW file was tested on a few small radicals or free ions, against all-electron X2C in PySCF in the same functional, with the coupling's operator by our own code. Each isotope below has VASP's error in a for the worst test with s-like spin, and for the worst with pure p or d spin, whose a comes from polarisation alone, where there was such a test. Those errors are percentages of the all-electron HSE06 value, and a positive one lies on the side away from zero. With p or d spin, much of r²SCAN's and PBEsol's difference from HSE06 in a is this error in the core's treatment, so b and the atoms' spins compare the functionals more fairly. The field gradients weren't tested in that way. Quadrupole couplings of B, Zn, Ga, Ge and In may be somewhat off. Searching 61 defects again, with three times the random moves, found a lower state at 7 of their 183 stable charges (4%).", "definitions": "Couplings are for H = S·A·I, with the state's whole spin S, and include the sign of the isotope's magnetic moment. The isotropic part a is the contact term. The axial part b is half of the dipolar principal value of largest size, so an axial tensor has a + 2b along its axis and a − b across it. At g = 2, 28.0 MHz splits a line by 1 mT. Vzz is the electric field gradient's principal value of largest size, and η is |Vxx − Vyy|/|Vzz|. In the methods other than HSE06, b and Vzz are from the principal values whose axes lie nearest to HSE06's. An atom's spin is the net spin, in electrons, of all the space that is nearer to it than to any other atom, so a vacancy's is shared among its neighbours. The parts by angular momentum are those within its PAW sphere, which misses much of a diffuse orbital and can take in some of a neighbour's. Places are in Å from the defect's middle. They and the axes are in the Cartesian frame of the primitive cell below. A small v is a vacancy.", "notes": ["Spin lies in the d shell of V. Except in high-spin d⁵ and octahedral d³, the missing orbital term can change its couplings by up to a factor of three, or even their sign."], "structure_in_HSE06": {"in_words": "One V lies on a 4-fold site of Si, with 4 C at 2.01 to 2.05 Å. One C lies on a 4-fold site of Si, with 4 C at 1.61 to 1.68 Å. Those two atoms are 3.06 Å apart.", "atoms_as_element_x_y_z_spin": ["V 1.53 -0.01 -0.04 1.87", "C -1.53 0.01 0.04 0.01", "C -0.27 0.82 -0.54 -0.01", "C -2.89 0.77 -0.50 0.00", "C -1.49 -1.58 -0.51 0.00", "C -1.50 -0.01 1.72 0.00", "C 1.60 -1.93 -0.63 0.00", "C 3.25 0.94 -0.63 0.00", "C 1.60 -0.01 2.01 0.00"]}, "spin_on_all_atoms_by_element": {"HSE06": {"C": 0.02, "Si": 0.11, "V": 1.87}, "DD-PBE0": {"C": 0.05, "Si": 0.13, "V": 1.82}, "r²SCAN": {"C": 0.05, "Si": 0.15, "V": 1.8}, "PBEsol": {"C": 0.12, "Si": 0.21, "V": 1.67}, "PBEsol on the mesh": {"C": 0.12, "Si": 0.2, "V": 1.68}}, "isotopes": {"⁵¹V": {"I": "7/2", "γ/2π_MHz/T": 11.213, "Q_barn": -0.052, "natural_abundance_percent": 99.75, "tests_on_radicals": {"with pure d spin": {"all_electron_a_in_HSE06_MHz": -278, "VASP's_error_percent": {"HSE06": 1, "PBEsol": 5}}}}, "¹³C": {"I": "1/2", "γ/2π_MHz/T": 10.708, "natural_abundance_percent": 1.07, "tests_on_radicals": {"with s-like spin": {"all_electron_a_in_HSE06_MHz": 288, "VASP's_error_percent": {"HSE06": 1, "r²SCAN": 9, "PBEsol": 5}}, "with pure p spin": {"all_electron_a_in_HSE06_MHz": 83.2, "VASP's_error_percent": {"HSE06": 5, "r²SCAN": 40, "PBEsol": 19}}, "VASP's_error_in_b_in_HSE06_percent": 3}}, "²⁹Si": {"I": "1/2", "γ/2π_MHz/T": -8.465, "natural_abundance_percent": 4.6832, "tests_on_radicals": {"with s-like spin": {"all_electron_a_in_HSE06_MHz": -416, "VASP's_error_percent": {"HSE06": 1, "r²SCAN": -5, "PBEsol": 2}}, "with pure p spin": {"all_electron_a_in_HSE06_MHz": -145, "VASP's_error_percent": {"HSE06": 3, "r²SCAN": -15, "PBEsol": 8}}, "VASP's_error_in_b_in_HSE06_percent": -1}}}, "about_the_shells": "No symmetry was imposed on the runs. The approximate point group has those of the crystal's operations that keep the nearby atoms within 0.07 Å (0.2 Å in a flexible network, if its bonds match), and the main spins and their couplings within 15%, in HSE06 or on a mesh if one was run. Spins and tensors are averaged over it, since the supercell and its k-point often have less symmetry than the defect. Where they split like nuclei by more than that, the group found is too low. A shell is the nuclei of one element that lie about as far from the defect's middle and whose principal values match within about 5% of the largest, by symmetry or by chance. Its values are their mean, and its place, neighbours and axis are those of one of them. Only the defect's own atoms, those with the most spin and the most strongly coupled are given, and none that lies nearly as close to the defect's image in the next cell. The values are for one frozen structure, whose spin can be gathered on fewer atoms than ESR finds. A real centre that hops or tunnels between like distortions shows their average, and one on another of the host's sites may differ.", "approximate_point_group": "C1", "shells": [{"nucleus": "⁵¹V", "count": 1, "role": "the defect's own and the one with the most spin in HSE06", "place_Å": "1.53 -0.01 -0.04", "neighbours": "4 C at 2.01 to 2.05 Å", "spin_on_each_atom": {"HSE06": 1.873, "DD-PBE0": 1.822, "r²SCAN": 1.799, "PBEsol": 1.671, "PBEsol on the mesh": 1.684}, "spin_in_its_sphere_in_HSE06": {"s": 0.016, "p": 0.008, "d": 1.801}, "isotropic_a_MHz": {"HSE06": -66.6, "DD-PBE0": -62.9, "PBEsol": -57.0, "PBEsol on the mesh": -56.8}, "core's_part_of_a_in_HSE06_MHz": -231, "axial_b_MHz": {"HSE06": 7.54, "DD-PBE0": 7.17, "r²SCAN": 6.55, "PBEsol": 6.11, "PBEsol on the mesh": 6.28}, "principal_values_in_HSE06_MHz": [-78.8, -69.5, -51.5], "axis_of_b_in_HSE06": "-0.12 0.03 0.99", "quadrupole_coupling_eQVzz/h_MHz": {"HSE06": -3.0, "DD-PBE0": -2.97, "r²SCAN": -2.97, "PBEsol": -3.0, "PBEsol on the mesh": -3.09}, "η_in_HSE06": 0.88}, {"nucleus": "¹³C", "count": 1, "role": "the defect's own", "place_Å": "-1.53 0.01 0.04", "from_the_nearest_atom_with_the_most_spin_Å": 3.06, "neighbours": "4 C at 1.61 to 1.68 Å", "spin_on_each_atom": {"HSE06": 0.015, "DD-PBE0": 0.017, "r²SCAN": 0.021, "PBEsol": 0.023, "PBEsol on the mesh": 0.022}, "spin_in_its_sphere_in_HSE06": {"s": 0.004, "p": 0.009}, "isotropic_a_MHz": {"HSE06": 14.2, "DD-PBE0": 17.6, "r²SCAN": 23.1, "PBEsol": 30.6, "PBEsol on the mesh": 27.1}, "core's_part_of_a_in_HSE06_MHz": -0.57, "axial_b_MHz": {"HSE06": 1.08, "DD-PBE0": 1.08, "r²SCAN": 1.13, "PBEsol": 1.03, "PBEsol on the mesh": 1.08}, "principal_values_in_HSE06_MHz": [16.3, 13.2, 13.0], "axis_of_b_in_HSE06": "0.97 0.22 -0.14"}, {"nucleus": "²⁹Si", "count": 1, "place_Å": "3.13 -2.69 0.04", "from_the_nearest_atom_with_the_most_spin_Å": 3.13, "neighbours": "4 C at 1.83 to 1.90 Å", "spin_on_each_atom": {"HSE06": 0.01, "DD-PBE0": 0.011, "r²SCAN": 0.012, "PBEsol": 0.014, "PBEsol on the mesh": 0.013}, "spin_in_its_sphere_in_HSE06": {"s": 0.004, "p": 0.005, "d": -0.001}, "isotropic_a_MHz": {"PBEsol": -28.3, "PBEsol on the mesh": -21.3}, "axial_b_MHz": {"HSE06": -0.91, "DD-PBE0": -0.91, "r²SCAN": -0.93, "PBEsol": -0.92, "PBEsol on the mesh": -1.0}, "principal_values_in_HSE06_MHz": [-20.7, -18.2, -17.9], "axis_of_b_in_HSE06": "0.80 -0.53 0.27"}, {"nucleus": "²⁹Si", "count": 1, "place_Å": "3.15 0.89 -2.47", "from_the_nearest_atom_with_the_most_spin_Å": 3.06, "neighbours": "4 C at 1.85 to 1.91 Å", "spin_on_each_atom": {"HSE06": 0.008, "DD-PBE0": 0.009, "r²SCAN": 0.01, "PBEsol": 0.013, "PBEsol on the mesh": 0.013}, "spin_in_its_sphere_in_HSE06": {"s": 0.004, "p": 0.003}, "isotropic_a_MHz": {"HSE06": -18.0, "DD-PBE0": -20.0, "r²SCAN": -21.8, "PBEsol": -25.1, "PBEsol on the mesh": -23.7}, "axial_b_MHz": {"HSE06": -0.82, "DD-PBE0": -0.78, "r²SCAN": -0.74, "PBEsol": -0.63, "PBEsol on the mesh": -0.73}, "principal_values_in_HSE06_MHz": [-19.6, -17.4, -17.0], "axis_of_b_in_HSE06": "-0.16 -0.12 0.98"}, {"nucleus": "²⁹Si", "count": 1, "place_Å": "1.60 -1.82 -2.47", "from_the_nearest_atom_with_the_most_spin_Å": 3.03, "neighbours": "4 C at 1.85 to 1.90 Å", "spin_on_each_atom": {"HSE06": 0.007, "DD-PBE0": 0.008, "r²SCAN": 0.009, "PBEsol": 0.012, "PBEsol on the mesh": 0.011}, "spin_in_its_sphere_in_HSE06": {"s": 0.004, "p": 0.003, "d": 0.001}, "isotropic_a_MHz": {"HSE06": -16.7, "DD-PBE0": -18.2, "r²SCAN": -19.5, "PBEsol": -21.6, "PBEsol on the mesh": -20.1}, "axial_b_MHz": {"HSE06": -0.84, "DD-PBE0": -0.79, "r²SCAN": -0.75, "PBEsol": -0.61, "PBEsol on the mesh": -0.65}, "principal_values_in_HSE06_MHz": [-18.3, -16.1, -15.6], "axis_of_b_in_HSE06": "0.04 0.17 0.98"}, {"nucleus": "²⁹Si", "count": 1, "place_Å": "3.15 2.65 0.04", "from_the_nearest_atom_with_the_most_spin_Å": 3.11, "neighbours": "4 C at 1.83 to 1.90 Å", "spin_on_each_atom": {"HSE06": 0.01, "DD-PBE0": 0.011, "r²SCAN": 0.012, "PBEsol": 0.015, "PBEsol on the mesh": 0.015}, "spin_in_its_sphere_in_HSE06": {"s": 0.003, "p": 0.004}, "isotropic_a_MHz": {"DD-PBE0": -17.0, "PBEsol": -21.0, "PBEsol on the mesh": -23.5}, "axial_b_MHz": {"HSE06": -0.87, "DD-PBE0": -0.88, "r²SCAN": -0.89, "PBEsol": -0.85, "PBEsol on the mesh": -0.87}, "principal_values_in_HSE06_MHz": [-17.1, -14.6, -14.4], "axis_of_b_in_HSE06": "0.02 0.96 0.27"}, {"nucleus": "²⁹Si", "count": 1, "place_Å": "0.00 2.60 0.05", "from_the_nearest_atom_with_the_most_spin_Å": 3.03, "neighbours": "4 C at 1.88 to 1.92 Å", "spin_on_each_atom": {"HSE06": 0.01, "DD-PBE0": 0.011, "r²SCAN": 0.013, "PBEsol": 0.015, "PBEsol on the mesh": 0.014}, "spin_in_its_sphere_in_HSE06": {"s": 0.003, "p": 0.004}, "isotropic_a_MHz": {"r²SCAN": -18.2, "PBEsol": -19.7, "PBEsol on the mesh": -15.4}, "axial_b_MHz": {"HSE06": -0.77, "DD-PBE0": -0.76, "r²SCAN": -0.77, "PBEsol": -0.7, "PBEsol on the mesh": -0.87}, "principal_values_in_HSE06_MHz": [-16.6, -14.5, -14.1], "axis_of_b_in_HSE06": "-0.03 0.99 0.17"}, {"nucleus": "²⁹Si", "count": 1, "place_Å": "3.12 -0.89 2.56", "from_the_nearest_atom_with_the_most_spin_Å": 3.17, "neighbours": "4 C at 1.85 to 1.91 Å", "spin_on_each_atom": {"HSE06": 0.008, "DD-PBE0": 0.009, "r²SCAN": 0.01, "PBEsol": 0.011, "PBEsol on the mesh": 0.011}, "spin_in_its_sphere_in_HSE06": {"s": 0.003, "p": 0.004}, "isotropic_a_MHz": {"HSE06": -14.2, "DD-PBE0": -15.7, "r²SCAN": -17.1, "PBEsol": -18.7, "PBEsol on the mesh": -18.2}, "axial_b_MHz": {"HSE06": -0.81, "DD-PBE0": -0.8, "r²SCAN": -0.8, "PBEsol": -0.75, "PBEsol on the mesh": -0.76}, "principal_values_in_HSE06_MHz": [-15.8, -13.5, -13.3], "axis_of_b_in_HSE06": "0.74 -0.48 0.47"}], "agreement_between_methods": {"about": "Each is against HSE06. The overlap is 1 − Σ|s − s′|/Σ(|s| + |s′|) over all atoms, and is 1 where their spins are the same. The counts and the mean are over the shells above that have a principal value of 5 MHz or more in HSE06, and the mean is of the changes' sizes, in the principal value whose axis lies nearest to that of HSE06's largest.", "DD-PBE0": {"overlap_of_the_atoms'_spins": 0.98, "shells_with_the_same_sign_of_a": "8 of 8", "same_strongest_shell": true, "mean_change_in_the_largest_principal_value_percent": 10}, "r²SCAN": {"overlap_of_the_atoms'_spins": 0.96, "shells_with_the_same_sign_of_a": "8 of 8", "same_strongest_shell": true, "mean_change_in_the_largest_principal_value_percent": 30}, "PBEsol": {"overlap_of_the_atoms'_spins": 0.9, "shells_with_the_same_sign_of_a": "8 of 8", "same_strongest_shell": true, "mean_change_in_the_largest_principal_value_percent": 38}}, "host_crystal": {"space_group": "P6_3mc", "primitive_cell_Å": ["3.0779 0.0000 0.0000", "-1.5390 2.6655 0.0000", "0.0000 0.0000 10.0772"], "supercell_matrix": [[0, 4, 0], [2, -1, -1], [-5, -2, 0]], "nearest_image_Å": 12.3}, "run_times": ["a rough start in PBEsol or PBEsol+U, an HSE06 relaxation, and the couplings in HSE06 and then in the three other methods, and in PBEsol on a mesh, in VASP (160 atoms): 3,299 s on 16 vCPUs (Intel Xeon)."]}